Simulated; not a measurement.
{"formula": "RbGdS2", "space_group": "R-3m", "property": "refractive index and optical absorption", "method": {"name": "r²SCAN+rVV10 by independent particles, moved to HSE06's gap, without excitons, local fields, phonons or spin–orbit coupling", "program": "dft", "known_error": "We have no test on magnets, and in our tests on 54 other crystals with direct gaps over 1.2 eV, it missed the refractive index measured below the gap by 3% on average."}, "notes": ["In a magnet one shift for all transitions is crude, and those within an ion's own shell, which colour many such crystals, are missing. r²SCAN+rVV10 misplaces the f levels of Gd, so the transitions from or to them are unreliable.", "The onsets share the error of HSE06's gap. In our tests on 150 semiconductors to which it gave 1 to 4 eV, HSE06 missed the measured gap by 0.3 eV on average, and was up to about 1 eV too narrow in ionic ones.", "The remaining notes are on the crystal's structure and ground state.", "The gap in r²SCAN+rVV10 is typically 20 to 30% too narrow, by our tests.", "r²SCAN+rVV10 can choose the wrong magnetic order, or give one to a crystal that really has none."], "caution": "Some of these results are doubtful; see the notes after them.", "structure": {"cell": {"a": 4.091, "c": 22.829}, "sites": [["Rb", "3a", 0, 0, 0], ["Gd", "3b", 0, 0, 0.5], ["S", "6c", 0, 0, 0.2318]], "relaxed_in": "r²SCAN+rVV10", "starting_structure": "a measured one from the Crystallography Open Database"}, "values": {"refractive_index_at_long_wavelengths": 2.17, "electronic_permittivity": 4.71, "refractive_index_at_589_nm": 2.28, "refractive_index_at_589_nm_by_polarisation": {"across c": 2.32, "along c": 2.19}, "birefringence_at_long_wavelengths": 0.099, "birefringence_at_589_nm": 0.128, "abbe_number": 14, "onset_of_direct_absorption_at_1_per_μm_eV": 3.62, "onset_above_band_gap_eV": 0.4, "onset_of_direct_absorption_at_10_per_μm_eV": 3.83, "direct_absorption_at_589_nm_per_μm": 0, "efficiency_of_an_ideal_solar_cell_0.5_μm_thick_by_direct_absorption_percent": 1.1}, "measured": ["The measured optical gap is 3.86 eV, at room temperature, from photoluminescence excitation spectra, on an Eu-doped single crystal, taken here to be of the form with space group R-3m (Jarý et al., Materials, 2015).", "A measured optical gap includes the effect of vibrations, which usually narrow it, by as much as 1 eV in the widest gaps. The exciton's binding lowers it too, and only some calculations include that. It can lie above a calculated one where the gap is indirect or forbidden, or where it is read from a Tauc plot, which depends on the kind of transition that is assumed."], "ground_state": {"method": "r²SCAN+rVV10", "program": "dft", "energy_above_hull_meV_per_atom": 0, "magnetic_order": "antiferromagnetic"}, "notes_on_the_results": {"notes": ["Every transition is moved up by 0.60 eV, which makes the least direct gap 3.32 eV, as in HSE06. The band gap in HSE06 is 3.22 eV, and without phonons nothing is absorbed between the two.", "The transition across r²SCAN+rVV10's least direct gap is weak: its Kane energy 2|p|²/m is 0.26 eV, as a mean over polarisations (0.38 across c and 0.02 along c). That is summed over the 2 transitions within about 0.03 eV of the lowest. The first transition at that point whose mean Kane energy is 1 eV or more lies 0.47 eV higher.", "Some polarisation reaches 1 per μm at 3.40 eV, and at 3.79 eV all of them do, a spread of 0.39 eV. By axis, it is first reached at 3.54 eV across c and 3.73 eV along c.", "Up to 10 eV, the mean ε₂, smoothed, has peaks of 5.5 at 4.8 eV and 7.0 at 7.2 eV.", "The order of its spins splits polarisations that the given structure makes alike, so the spread of the onsets is unsure, and the birefringence may owe something to that order."]}, "run_times": {"this_property": ["HSE06 single point with band energies (8 atoms, 36 k-points, bands at 3 k-points, spin-polarised): 52 s on 16 vCPUs (AMD EPYC).", "r²SCAN+rVV10 single point with independent-particle optics, 2 runs (8 atoms, 196 k-points, spin-polarised): 26 s (1 k-point for the optics, 42 empty bands) and 1.9 min (64 empty bands) on 16 vCPUs (AMD EPYC).", "Together these used 52 vCPU-minutes."]}}